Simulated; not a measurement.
{"formula": "Cs2P3", "space_group": "Fmmm", "property": "spin–orbit splittings at the band edges", "method": {"name": "r²SCAN with spin–orbit coupling", "program": "dft", "known_error": "In our tests on 11 semiconductors with no atom heavier than tellurium, r²SCAN's split-off energies were typically 5% under the measured ones (in Carrier and Wei, arXiv:cond-mat/0403409), while its gaps are usually too narrow, and its spin splittings have had only one test against measurement (Sakano et al., arXiv:1205.3005)."}, "notes": ["The bands, and so the gap, were made self-consistent with spin–orbit coupling, with no atom moved.", "The crystal has an inversion, which with time reversal keeps every level twofold, so no band's spins are split.", "Coordinates of k are in the reciprocal axes of the conventional cell."], "caution": "The crystal's structure or ground state is in some doubt; see the notes after the results.", "structure": {"cell": {"a": 9.389, "b": 9.996, "c": 14.922}, "sites": [["Cs", "8f", 0.25, 0.25, 0.25], ["Cs", "8h", 0, 0.2135, 0], ["P", "8i", 0, 0, 0.355], ["P", "16n", 0.1977, 0, 0.428]], "relaxed_in": "r²SCAN+rVV10", "starting_structure": "a measured one from the Crystallography Open Database"}, "values": {"r²SCAN_gap_without_the_coupling_eV": 1.05, "r²SCAN_gap_with_the_coupling_eV": 1.05, "valence_top_at": "zone-boundary point k = (0, 1, 0)", "conduction_bottom_at": "zone-boundary point k = (0, 1, 0)", "valence_spin_splitting_meV": 0, "valence_spin_splitting_coefficient_α_eV_Å": 0, "conduction_spin_splitting_meV": 0, "conduction_spin_splitting_coefficient_α_eV_Å": 0}, "ground_state": {"method": "r²SCAN+rVV10", "program": "dft", "energy_above_hull_meV_per_atom": 0, "magnetic_order": "none"}, "notes_on_the_results": {"notes": ["Without the coupling, neither edge is a threefold level that lies clear of the other bands, so no split-off energy is given.", "The remaining notes are on the crystal's structure and ground state.", "At its size, the gap in r²SCAN+rVV10 is typically 20 to 40% too narrow, by our tests, and can be under half the real one."]}, "run_times": {"this_property": ["r²SCAN single point, 2 runs (10 atoms): 8 s (32 k-points) and 12 s (128 k-points) on 4 vCPUs (Intel Xeon 6975P-C).", "r²SCAN single point with band energies, 2 runs (10 atoms, 32 k-points): 4 s (bands at 4 k-points) and 7 s (bands at 41 k-points) on 4 vCPUs.", "r²SCAN+SOC single point with band energies (10 atoms, 32 k-points, with a search for the band edges over many further k-points): 15 s on 16 vCPUs (AMD EPYC).", "Together these used 6.1 vCPU-minutes."]}}